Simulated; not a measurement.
{"formula": "KBa2PaS5", "space_group": "Immm", "property": "Bader charges", "method": {"name": "r²SCAN+rVV10, with Bader's analysis of the density", "program": "our DFT code", "known_error": "In our tests on over 100 crystals, our DFT code's and VASP's mean charges of an element differed by 0.01 e in the median, and by about 0.3 e at most, in perchlorates, where our DFT code's match a calculation with all the electrons."}, "notes": ["Sites are numbered by element in the order of the structure's list, and are given only where an element's atoms differ by 0.05 e or more.", "A Bader charge is not an oxidation state: in a salt it's usually smaller, and in an alloy it also counts how the atoms share the space.", "Our own script averages the atoms' charges, and gives any maximum of the density on a bond between two like atoms of a non-metal or metalloid to those atoms.", "The values leave out spin–orbit coupling.", "The remaining notes are on the crystal's structure and ground state.", "Few compounds of Pa have been made, so a missing competing phase is likelier than usual.", "The gap in r²SCAN+rVV10 is typically 20 to 30% too narrow, by our tests.", "With spin–orbit coupling a gap in r²SCAN+rVV10 is usually too narrow, so it needn't be nearer the real one than the gap without."], "values": {"mean_charges_e": {"K": 0.88, "Ba": 1.49, "Pa": 2.33, "S": -1.24}, "charges_of_unlike_sites_e": {"S1": -1.16, "S2": -1.26}, "mean_basin_volumes_Å3": {"K": 26.0, "Ba": 28.6, "Pa": 18.1, "S": 36.7}}, "structure": {"cell": {"a": 5.165, "b": 7.542, "c": 14.871}, "sites": [["K", "2a", 0, 0, 0], ["Ba", "4j", 0.5, 0, 0.2882], ["Pa", "2c", 0.5, 0.5, 0], ["S", "2d", 0.5, 0, 0.5], ["S", "8l", 0, 0.2352, 0.3692]], "relaxed_in": "r²SCAN+rVV10", "starting_structure": "a calculated one from the Alexandria database"}, "ground_state": {"method": "r²SCAN+rVV10", "program": "our DFT code", "energy_above_hull_meV_per_atom": 60, "magnetic_order": "none"}, "run_times": {"this_property": ["Our DFT code, r²SCAN+rVV10 single point with Bader charges (9 atoms, 135 k-points): 72 s on 4 vCPUs (Intel Xeon)."]}}